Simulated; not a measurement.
{"series": "H on C's site in different crystals, at a charge of +1, as a scatterer of heat", "what_changes": "the host, in order of its own conductivity", "about": "These values are gathered from the members' own records, and the series may have further members that aren't given here. A pair of members is compared in the methods that have both. The methods disagree on it if two put it in opposite orders, each by more than any stated margin, and it's otherwise too close to tell if one is within that margin. Signs are counted likewise. A percentage is null where the mean size is within the margin. Agreement between methods doesn't show that they're right.", "quantities": [{"quantity": "the thermal resistivity that 1e20 defects per cm³ add at 300 K, in m K/kW", "methods_and_checks": ["Each value is from VASP's force constants in that method, our T-matrix for one defect, and phono3py's Boltzmann equation, with our own sum over the three lowest branches. HSE06 and PBEsol take part of their force constants from r²SCAN, so the three aren't independent. Scattering by free carriers is left out, and for dopants that give them the measured added resistivity is typically four times r²SCAN's. For other impurities r²SCAN's is typically off by a factor of 1.6, either way. Both missed our pass mark of 1.5. Defects nearly always lower the conductivity, so the tally of signs says little here."], "members": [{"member": "4H-SiC", "note": "It's rough in HSE06 and PBEsol, for a reason that its own record gives. It's at 2a (0, 0, 0.1874). In r²SCAN the guest has moved 1.0 Å off the site of the C that it replaces, so it isn't a plain substitution.", "r²SCAN": 6.61, "HSE06": 6.87, "PBEsol": 6.66}, {"member": "3C-SiC", "note": "In r²SCAN the guest has moved 1.0 Å off the site of the C that it replaces, so it isn't a plain substitution, and is more like an interstitial beside a vacancy.", "r²SCAN": 4.39, "HSE06": 4.34, "PBEsol": 4.5}, {"member": "diamond", "note": "In r²SCAN the guest has moved 0.6 Å off the site of the C that it replaces, so it isn't a plain substitution.", "r²SCAN": 1.17, "HSE06": 1.08, "PBEsol": 1.15}], "agreement": {"all methods": {"on_each_member's_sign": {"agree": 3, "disagree": 0}, "on_each_pair's_order": {"agree": 3, "disagree": 0}}, "HSE06 against r²SCAN": {"on_each_member's_sign": {"agree": 3, "disagree": 0}, "on_each_pair's_order": {"agree": 3, "disagree": 0}, "mean_difference": 0.04, "mean_absolute_difference_as_percent_of_the_mean_size": 3.3, "mean_absolute_difference_in_changes_between_members_as_percent_of_their_mean_size": 6.4}, "PBEsol against r²SCAN": {"on_each_member's_sign": {"agree": 3, "disagree": 0}, "on_each_pair's_order": {"agree": 3, "disagree": 0}, "mean_difference": 0.0467, "mean_absolute_difference_as_percent_of_the_mean_size": 1.5, "mean_absolute_difference_in_changes_between_members_as_percent_of_their_mean_size": 2.4}}}, {"quantity": "the fall in the conductivity, as a mean over directions, at 300 K with 1e20 defects per cm³, in per cent", "methods_and_checks": ["Each value is from VASP's force constants in that method, our T-matrix for one defect, and phono3py's Boltzmann equation, with our own sum over the three lowest branches. HSE06 and PBEsol take part of their force constants from r²SCAN, so the three aren't independent. Scattering by free carriers is left out, and for dopants that give them the measured added resistivity is typically four times r²SCAN's. For other impurities r²SCAN's is typically off by a factor of 1.6, either way. Both missed our pass mark of 1.5. Defects nearly always lower the conductivity, so the tally of signs says little here."], "members": [{"member": "4H-SiC", "note": "It's rough in HSE06 and PBEsol, for a reason that its own record gives. It's at 2a (0, 0, 0.1874). In r²SCAN the guest has moved 1.0 Å off the site of the C that it replaces, so it isn't a plain substitution.", "r²SCAN": 73.2, "HSE06": 75.7, "PBEsol": 73.4}, {"member": "3C-SiC", "note": "In r²SCAN the guest has moved 1.0 Å off the site of the C that it replaces, so it isn't a plain substitution, and is more like an interstitial beside a vacancy.", "r²SCAN": 67.7, "HSE06": 69.2, "PBEsol": 67.5}, {"member": "diamond", "note": "In r²SCAN the guest has moved 0.6 Å off the site of the C that it replaces, so it isn't a plain substitution.", "r²SCAN": 72.6, "HSE06": 73.1, "PBEsol": 71.8}], "agreement": {"margin": 1.0, "all methods": {"on_each_member's_sign": {"agree": 3, "disagree": 0}, "on_each_pair's_order": {"agree": 2, "disagree": 0, "too_close_to_tell": 1}}, "HSE06 against r²SCAN": {"on_each_member's_sign": {"agree": 3, "disagree": 0}, "on_each_pair's_order": {"agree": 2, "disagree": 0, "too_close_to_tell": 1}, "mean_difference": 1.5, "mean_absolute_difference_as_percent_of_the_mean_size": 2.1, "mean_absolute_difference_in_changes_between_members_as_percent_of_their_mean_size": 36.4}, "PBEsol against r²SCAN": {"on_each_member's_sign": {"agree": 3, "disagree": 0}, "on_each_pair's_order": {"agree": 2, "disagree": 0, "too_close_to_tell": 1}, "mean_difference": -0.267, "mean_absolute_difference_as_percent_of_the_mean_size": 0.6, "mean_absolute_difference_in_changes_between_members_as_percent_of_their_mean_size": 18.2}}}, {"quantity": "the guest's mean stiffness against being moved alone, as a change in per cent from that of the atom that it replaces", "methods_and_checks": ["Each value is from VASP's force constants in that method, our T-matrix for one defect, and phono3py's Boltzmann equation, with our own sum over the three lowest branches. HSE06 and PBEsol take part of their force constants from r²SCAN, so the three aren't independent. Scattering by free carriers is left out, and for dopants that give them the measured added resistivity is typically four times r²SCAN's. For other impurities r²SCAN's is typically off by a factor of 1.6, either way. Both missed our pass mark of 1.5."], "members": [{"member": "4H-SiC", "note": "It's rough in HSE06 and PBEsol, for a reason that its own record gives. It's at 2a (0, 0, 0.1874). In r²SCAN the guest has moved 1.0 Å off the site of the C that it replaces, so it isn't a plain substitution.", "r²SCAN": -78.0, "HSE06": -79.0, "PBEsol": -78.0}, {"member": "3C-SiC", "note": "In r²SCAN the guest has moved 1.0 Å off the site of the C that it replaces, so it isn't a plain substitution, and is more like an interstitial beside a vacancy.", "r²SCAN": -81.0, "HSE06": -82.0, "PBEsol": -81.0}, {"member": "diamond", "note": "In r²SCAN the guest has moved 0.6 Å off the site of the C that it replaces, so it isn't a plain substitution.", "r²SCAN": -62.0, "HSE06": -63.0, "PBEsol": -64.0}], "agreement": {"margin": 2.0, "all methods": {"on_each_member's_sign": {"agree": 3, "disagree": 0}, "on_each_pair's_order": {"agree": 3, "disagree": 0}}, "HSE06 against r²SCAN": {"on_each_member's_sign": {"agree": 3, "disagree": 0}, "on_each_pair's_order": {"agree": 3, "disagree": 0}, "mean_difference": -1.0, "mean_absolute_difference_as_percent_of_the_mean_size": 1.4, "mean_absolute_difference_in_changes_between_members_as_percent_of_their_mean_size": 0.0}, "PBEsol against r²SCAN": {"on_each_member's_sign": {"agree": 3, "disagree": 0}, "on_each_pair's_order": {"agree": 3, "disagree": 0}, "mean_difference": -0.667, "mean_absolute_difference_as_percent_of_the_mean_size": 0.9, "mean_absolute_difference_in_changes_between_members_as_percent_of_their_mean_size": 10.5}}}]}